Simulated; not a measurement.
{"formula": "Ti2V2Ir", "space_group": "I4/mmm", "property": "optical response and colour of a metal", "method": {"name": "r²SCAN", "program": "dft", "known_error": "In our tests on 21 metals, its reflectance near 633 nm missed the measured one by 4 percentage points in the median, but by 19 to 28 in copper, TiN and AuAl₂, and in an earlier test by 38 in VN."}, "notes": ["The spectrum is that of independent particles, without local fields or spin–orbit coupling. The free electrons' damping isn't calculated, but taken as 0.1 eV. The transitions between bands are smeared by 0.1 eV, and their lifetimes, which would smooth peaks and dips, are left out.", "A reflectance is a flat surface's at normal incidence, and the colour is that of its mirror reflection in daylight. They and ε are means over polarisations. The film is free-standing and has that mean ε, and the sunlight is AM1.5G. The sphere is far smaller than the wavelength, and a value for a range is a mean over photon energy. The dip is the lowest clear local minimum from 390 to 750 nm, and its place is only rough.", "These are the figures of the magnetic order that is given, and can change much with that order. The plasma energy and colour can be far off if the moments are false. Its magnetic order, with its orbitals, has less symmetry than the structure, and so adds to any difference between polarisations. Domains, or warmth, would average that part out.", "The lowest plasmon is taken as the first energy at which ε₁ rises through zero with an ε₂ under 2, or under 5 if that zero is sharp. The strongest peak of energy loss can lie far higher. Over 8 eV ε₁ often grazes zero, so the plasmon can be many eV wide, and another zero could have counted. Its energy hasn't been tested against measurement."], "caution": "The crystal's structure or ground state is in some doubt; see the notes after the results.", "values": {"unscreened_plasma_energy_of_free_electrons_eV": 3.29, "polarisation_of_plasmon_and_onset": "across c", "lowest_plasmon_eV": 11.82, "interband_onset_eV": null, "reflectance_percent": {"450 nm": 52, "550 nm": 56, "633 nm": 58, "650 nm": 58}, "permittivity_at_633_nm": {"ε1": 1.9, "ε2": 27}, "dip_in_reflectance": {"wavelength_nm": 400, "reflectance_percent": 50}, "interband_ε2": {"0.5 eV": 77, "0.75 eV": 61, "1 eV": 48, "1.25 eV": 42, "1.5 eV": 35, "2 eV": 27, "3 eV": 19, "5 eV": 11}, "colour_CIELAB": {"L*": 80, "a*": 0, "b*": 4, "C*": 4}, "sunlight_absorbed_by_an_opaque_piece_percent": 40, "daylight_through_a_10_nm_film_percent": 18, "width_of_hyperbolic_range_eV": null, "absorption_of_a_small_sphere_in_water_um2_per_um3": {"400 to 700 nm": 11, "700 to 1350 nm": 3.7}, "mean_interband_ε2_from_800_to_2500_nm": 51}, "structure": {"cell": {"a": 3.076, "c": 15.436}, "sites": [["Ti", "4e", 0, 0, 0.3975], ["V", "4e", 0, 0, 0.206], ["Ir", "2a", 0, 0, 0]], "relaxed_in": "r²SCAN", "starting_structure": "a calculated one from the Alexandria database"}, "ground_state": {"method": "r²SCAN", "program": "dft", "energy_above_hull_meV_per_atom": 54, "magnetic_order": "antiferromagnetic"}, "notes_on_the_results": {"notes": ["The free electrons' plasma energy is 3.29 eV (3.7 across c and 2.2 along c). The plasmon is given for light polarised across c, where the crystal conducts best. That polarisation's ε₁ first rises through zero at 0.66 eV, but with an ε₂ of 66 that is too damped to count as a plasmon. The lowest zero that is sharp, or has little loss, is the plasmon at 11.82 eV.", "For light polarised across c, the ε₂ of the transitions between bands is already over 1 at 0.3 eV, the lowest energy that is looked at, so no onset is given. A clear window, in which it stays under 1 just above the plasmon, is looked for only where the plasmon lies under 5 eV.", "At 633 nm, by axis, ε is −1.5 + 27i across c and 8.6 + 28i along c. Depending on the polarisation, it reflects 59% across c and 55% along c, a contrast of 4 points.", "The absorption of a small sphere of it in water has no strong, clear peak between 0.5 and 5 eV, but rises to 40 μm² per μm³ by 5 eV. The sphere's plasmon needs ε₁ near −3.5 and a small ε₂.", "From 1.35 eV to 2.55 eV, ε₁ is negative for one polarisation and positive for another, and that is the widest of several such stretches. But to count as hyperbolic it has to be larger in size than ε₂ in both, and no such range is 0.05 eV wide. Within that stretch it comes nearest at 1.60 eV, where ε is −3.0 + 35i across c and 7.3 + 27i along c.", "The order of its spins splits polarisations that the structure makes alike, so its contrast between polarisations and any hyperbolic range may owe something to that order, and aren't given as values.", "The remaining notes are on the crystal's structure and ground state.", "DFT often gives a metal weak moments that the real one lacks, so this one's may not be real.", "In its magnetic order, a distortion strains the crystal by up to 0.6%, which is averaged out in the structure that is given."]}, "run_times": {"this_property": ["r²SCAN single point with independent-particle optics (10 atoms, 800 k-points, 166 bands, k·p interpolation between the k-points, spin-polarised): 3.1 min on 16 vCPUs (AMD EPYC)."]}}